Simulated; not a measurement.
{"formula": "CsMg4P3", "space_group": "P4/mmm", "property": "refractive index and optical absorption", "method": {"name": "r²SCAN+rVV10 by independent particles, moved to HSE06's gap, without excitons, local fields, phonons or spin–orbit coupling", "program": "dft", "known_error": "In our tests on 54 crystals with direct gaps over 1.2 eV, it missed the refractive index measured below the gap by 3% on average, while Abbe numbers were about a quarter too high, and absorption near the edge was often only half the measured."}, "notes": ["The onsets share the error of HSE06's gap. In our tests on 150 semiconductors to which it gave 1 to 4 eV, HSE06 missed the measured gap by 0.3 eV on average, and was up to about 1 eV too narrow in ionic ones.", "The remaining notes are on the crystal's structure and ground state.", "The gap in r²SCAN+rVV10 is typically 20 to 30% too narrow, by our tests."], "structure": {"cell": {"a": 4.358, "c": 10.456}, "sites": [["Cs", "1a", 0, 0, 0], ["Mg", "4i", 0, 0.5, 0.3447], ["P", "1b", 0, 0, 0.5], ["P", "2h", 0.5, 0.5, 0.2249]], "relaxed_in": "r²SCAN+rVV10", "starting_structure": "a calculated one, made by putting other elements into a structure from the Materials Project or the Crystallography Open Database and relaxing it with the learned potential PET-OMat"}, "values": {"refractive_index_at_long_wavelengths": 2.49, "electronic_permittivity": 6.22, "refractive_index_at_589_nm": 2.72, "refractive_index_at_589_nm_by_polarisation": {"across c": 2.73, "along c": 2.69}, "birefringence_at_long_wavelengths": 0.032, "birefringence_at_589_nm": 0.036, "abbe_number": null, "onset_of_direct_absorption_at_1_per_μm_eV": 2.66, "onset_above_band_gap_eV": 0.64, "onset_of_direct_absorption_at_10_per_μm_eV": 3.41, "direct_absorption_at_589_nm_per_μm": 0, "efficiency_of_an_ideal_solar_cell_0.5_μm_thick_by_direct_absorption_percent": 9.5}, "ground_state": {"method": "r²SCAN+rVV10", "program": "dft", "energy_above_hull_meV_per_atom": 0, "magnetic_order": "none"}, "notes_on_the_results": {"notes": ["Every transition is moved up by 0.34 eV, which makes the least direct gap 2.11 eV, as in HSE06. The band gap in HSE06 is 2.02 eV, and without phonons nothing is absorbed between the two.", "The transition across r²SCAN+rVV10's least direct gap, at Γ, is weak: its Kane energy 2|p|²/m is 0.07 eV, as a mean over polarisations (0.00 across c and 0.21 along c). The first transition at that point whose mean Kane energy is 1 eV or more lies 0.97 eV higher.", "Direct absorption that is under 1 per μm, but can still matter in a thick piece, begins at the least direct gap of 2.11 eV.", "Some polarisation reaches 1 per μm at 2.50 eV, and at 3.02 eV all of them do, a spread of 0.53 eV. By axis, it is first reached at 2.50 eV across c and 3.02 eV along c. In between, the strongest absorption falls back to 1.0 per μm, at 3.00 eV.", "Up to 9 eV, the mean ε₂, smoothed by 0.1 eV, has a peak of 17 at 4.7 eV.", "The mean index rises by 0.1856 from 656 to 486 nm, for an Abbe number of 9.3, which doesn't count, since the crystal absorbs at or near those wavelengths.", "Sunlight (AM1.5G) offers 14.1 mA/cm² above the band gap of 2.02 eV, of which a film 500 nm thick on a mirror, with no reflection at its front, absorbs 6.0 by direct transitions. With only the radiative loss of a perfect absorber with that gap, a film's efficiency would be 9.5%."]}, "run_times": {"this_property": ["HSE06 single point with band energies (8 atoms, 64 k-points, bands at 2 k-points): 17 s on 16 vCPUs (Intel Xeon).", "r²SCAN+rVV10 single point with independent-particle optics (8 atoms, 100 k-points, 50-point k-mesh for the optics, 69 bands, k·p interpolation between the k-points): 15 s on 4 vCPUs (AMD EPYC).", "r²SCAN+rVV10 single point with independent-particle optics (8 atoms, 100 k-points, 1 k-point for the optics, 15 empty bands): 5 s on 4 vCPUs (AMD EPYC).", "Together these used 5.9 vCPU-minutes."]}}